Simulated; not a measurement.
{"formula": "CaSi3", "space_group": "I4/mmm", "property": "surface energy and work function", "of": {"face": "(0 0 1)", "terminations": ["2 Ca, with Ca at 0.83 Å beneath it as cut", "Ca, with 4 Si at 0.83 Å beneath it as cut"]}, "method": {"name": "r²SCAN on a slab", "program": "dft", "known_error": "In our r²SCAN tests, work functions were 0.2 eV too low on average and up to 0.7 (37 faces of 16 crystals), and five elements' mean surface energies within 21% of measurement; compounds' are untested."}, "notes": ["The surface stress is rough: in our test on one face of a metal, it went from 0.8 to 1.9 N/m with the mesh and the thickness.", "The cut breaks 38.4 Ca–Si (3.09 to 3.15 Å) and 7.7 Ca–Ca (3.70 Å) bonds per nm², for the two new faces together.", "The slab's two sides differ, so its energy and stress are their means, and any pair of numbers is in the order of the terminations.", "The slab is bare and stoichiometric. A learned potential (PET-OMat) chose its cut and starting positions, from which r²SCAN relaxed it, with its middle held. A reconstruction may have been missed, and no other thickness was tried."], "structure": {"cell": {"a": 7.215, "c": 11.397}, "sites": [["Ca", "4d", 0, 0.5, 0.25], ["Ca", "4e", 0, 0, 0.177], ["Si", "8i", 0.3353, 0, 0], ["Si", "16m", 0.188, 0.188, 0.3959]], "relaxed_in": "r²SCAN", "starting_structure": "a calculated one from the Materials Project", "slab": {"atoms": 32, "thickness_A": 11.4, "surface_cell": {"a": 7.21, "b": 7.21, "gamma": 90.0}}}, "values": {"mean_surface_energy_J_per_m2": 0.91, "work_function_eV": [2.48, 3.24], "mean_tensile_surface_stress_averaged_over_directions_N_per_m": 0.9, "outer_atoms_move_out_from_slab_middle_A": [{"Ca": -0.2}, {"Ca": -0.17}]}, "ground_state": {"method": "r²SCAN", "program": "dft", "energy_above_hull_meV_per_atom": 163, "magnetic_order": "none"}, "notes_on_the_results": {"notes": ["Another cut of this face gives 0.89 J/m²."]}, "run_times": {"this_property": ["The learned potential PET-OMat, first guess at the structure, which DFT may not use (16 atoms): 8 s on 4 vCPUs (AMD EPYC).", "The learned potential PET-OMat, screening and relaxations of candidate slabs, 3 runs (at most 112 atoms): from 36 s (1 face) to 4.4 min (12 faces) on 16 vCPUs (AMD EPYC), summing to 5.7 min.", "r²SCAN relaxation in a fixed cell, 5 runs (cell with vacuum): from 32 s (32 atoms, 25 k-points, 5 steps) to 60 s (64 atoms, 15 k-points, 6 steps) on 16 vCPUs (Intel Xeon), summing to 3.8 min.", "r²SCAN single point, 9 runs: from 26 s (32 atoms, 64 k-points, cell with vacuum) to 1.9 min (32 atoms, 440 k-points) on 16 vCPUs (Intel Xeon), summing to 8.4 min.", "Together these used 4.8 vCPU-hours.", "These runs were for 5 cuts of its faces together."]}}